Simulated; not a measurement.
{"reaction": "AlCl2(NEt2) → AlCl2 + NEt2", "what": "Loss of NEt2 from dichloro(diethylamido)aluminium as a radical, in the gas", "ligands": {"NEt2": "diethylamido"}, "about": "Each species is calculated as one uncharged molecule in vacuum, in its lowest form found, whatever its form in a real solid, liquid or vapour. Molecules are chosen to fill series, and some have never been made.", "series": ["Loss of NEt2 from MCl2(NEt2) as a radical, in the gas", "Loss of X from AlCl2X as a radical, in the gas", "Loss of NEt2 from Al(NEt2)Z2 as a radical, in the gas"], "method": {"program": "The DFT code, in Gaussian basis sets, with all electrons and scalar relativity (X2C).", "structures": "Shapes, conformers and spins were searched with the learned potential OrbMol-v2. The lowest few of each spin were then relaxed in PBE0-D3(BJ), which also gave the harmonic vibrations. That used x2c-TZVPPall on C and H, and the energies' basis on other atoms.", "energies": "Single points on those structures, each with a search for lower electronic states, in x2c-TZVPPall (quadruple zeta from K on) with added diffuse functions, and with no counterpoise correction. Open shells are unrestricted, and so is a singlet where that lowers it. Each species has the spin that is lowest in ωB97M-V, which is the main method. ωB97M(2) is a double hybrid.", "CCSD(T)": "On restricted Hartree–Fock orbitals, in x2c-TZVPPall, plus MP2's change on going to x2c-QZVPPall with added diffuse functions. Hf to Hg instead have cc-pwCVTZ-PP and cc-pwCVQZ-PP, with core potentials. The valence is correlated, with any shells just under it, and the rest is frozen. It isn't extrapolated to a complete basis.", "thermal_terms": "An ideal gas at 1 bar, of rigid rotors with PBE0-D3(BJ)'s unscaled harmonic vibrations. The entropy of modes under about 100 cm⁻¹ is damped by Grimme's formula. Only one conformer counts, so entropies and free energies of floppy molecules are rough. All the methods share these terms, and the spin–orbit shift.", "charges_and_bond_orders": "Intrinsic charges and spin populations come from the DFT code's own form of intrinsic atomic orbitals, and bond orders are Wiberg–Mayer indices in similar orbitals.", "spin_orbit_coupling": "Only degenerate radicals' first-order lowering is counted, from their PBE0 orbitals, or for a free atom from the DFT code's built-in PBE atom."}, "check_against_measurements": "This reaction counts as unchecked, as the check had too few cases like it. On 36 measured main-group bond enthalpies (nearly all to H, halogens or alkyls, and none of them to Ga or In), ωB97M-V is off by a mean of 10 kJ/mol (3.1%), and passes the marks that were set beforehand.", "check_of_the_search": "Of 139 random reactions that were searched again, with 2.5 times the effort and other random starts, 0 of 263 species and 2 of 32 saddles came out over 4 kJ/mol lower. The largest fall in a barrier was 41 kJ/mol (13%). The reaction enthalpies moved by a mean of 0.1 kJ/mol (0.04%). That leaves out 1 whose repeat hadn't ended.", "products_less_reactants": {"enthalpy_at_298_K_kJ_per_mol": {"ωB97M-V": 389.3, "PBE0-D3(BJ)": 363.0, "r²SCAN-D4": 353.5, "ωB97M(2)": 389.8, "CCSD(T)": 391.7}, "agreement": "The 5 values agree on its sign. They span 38 kJ/mol, or 10% of ωB97M-V's.", "its_parts_kJ_per_mol": {"ωB97M-V electronic energy": 403.2, "spin–orbit shift": 0.0, "PBE0-D3(BJ) zero-point energy": -15.4, "heating to 298 K": 1.6}, "PBE0-D3(BJ)_entropy_at_298_K_J_per_mol_K": 189, "ωB97M-V_Gibbs_energy_at_1_bar_kJ_per_mol": {"298 K": 333, "500 K": 294, "700 K": 254}, "D3(BJ)_dispersion's_part_of_PBE0's_value_kJ_per_mol": 15.7}, "the_broken_bond_in_PBE0-D3(BJ)": {"ligand": "NEt2", "distances_Å": {"Al–N": 1.752}, "bond_order": 0.92, "relaxed_force_constant_N_per_m": 419, "ligand's_intrinsic_charge_e": -0.34, "ligand's_Bader_charge_e": -0.76, "electronic_energy_to_part_the_unrelaxed_fragments_kJ_per_mol": 392, "their_relaxation_afterwards_kJ_per_mol": {"the rest": 0, "the ligand": -17}}, "ceilings_on_the_rate": {"method": "A rough ceiling, as no path was searched: the equilibrium constant, times the rate at which the two products would rejoin if every collision of hard spheres 5 Å across did so, and at most kT/h. A barrier to rejoining, a change of spin or the need to line up makes the real rate lower, perhaps by powers of ten. It's the forward rate alone, in the high-pressure limit, so a small molecule at a reactor's pressure can be far slower, and a surface far faster. The rates aren't checked against measurements, and an error of 10 kJ/mol changes one 8-fold at 300 °C. The methods share their entropies, whose error can be tenfold too, and isn't in the spread.", "200 °C": {"log10_of_the_rate_per_s": {"ωB97M-V": -23.2, "PBE0-D3(BJ)": -20.3, "r²SCAN-D4": -19.3, "ωB97M(2)": -23.3, "CCSD(T)": -23.5}, "spread_across_methods_in_powers_of_ten": 4.2, "in_ωB97M-V": {"set_by": "the products' parting", "ΔH_kJ_per_mol": 388, "log10_of_the_prefactor_of_exp(−ΔH/RT)_per_s": 19.6}}, "300 °C": {"log10_of_the_rate_per_s": {"ωB97M-V": -15.7, "PBE0-D3(BJ)": -13.3, "r²SCAN-D4": -12.5, "ωB97M(2)": -15.8, "CCSD(T)": -15.9}, "spread_across_methods_in_powers_of_ten": 3.5, "in_ωB97M-V": {"set_by": "the products' parting", "ΔH_kJ_per_mol": 387, "log10_of_the_prefactor_of_exp(−ΔH/RT)_per_s": 19.5}}, "400 °C": {"log10_of_the_rate_per_s": {"ωB97M-V": -10.5, "PBE0-D3(BJ)": -8.4, "r²SCAN-D4": -7.7, "ωB97M(2)": -10.5, "CCSD(T)": -10.6}, "spread_across_methods_in_powers_of_ten": 3.0, "in_ωB97M-V": {"set_by": "the products' parting", "ΔH_kJ_per_mol": 386, "log10_of_the_prefactor_of_exp(−ΔH/RT)_per_s": 19.5}}}, "species": [{"species": "AlCl2(NEt2)", "name": "dichloro(diethylamido)aluminium", "formula": "C4H10AlCl2N", "spin": "singlet", "starts_relaxed": {"by the learned potential": 32, "by DFT, until clearly higher": 3}, "in_PBE0-D3(BJ)": {"bonds_to_the_centre": [{"ligand": "Cl", "count": 2, "distances_Å": {"Al–Cl": 2.085}, "bond_order": 0.94, "relaxed_force_constant_N_per_m": 264, "ligand's_intrinsic_charge_e": -0.37}, {"ligand": "NEt2", "count": 1, "distances_Å": {"Al–N": 1.752}, "bond_order": 0.92, "relaxed_force_constant_N_per_m": 419, "ligand's_intrinsic_charge_e": -0.34}], "angles_degrees": {"Cl–Al–Cl": [119], "Cl–Al–N": [120]}, "centre's_charge_e": {"intrinsic": 1.07, "Bader": 2.4}, "dipole_moment_D": 2.5, "highest_filled_level_eV": -6.8, "orbital_gap_eV": 5.98, "zero_point_energy_kJ_per_mol": 375.0, "entropy_at_298_K_J_per_mol_K": 438, "strongest_harmonic_infrared_bands_[cm⁻¹,km/mol]": [[608, 173], [1064, 82], [1205, 94], [1408, 67], [3126, 120]], "atoms_Å": "Al 0.000 0.000 0.000; Cl 0.120 1.783 -1.074; Cl 1.193 -0.250 1.692; C -1.394 -1.925 -2.895; C -1.927 -1.155 -1.698; N -1.091 -1.271 -0.513; C -1.231 -2.523 0.217; C -2.478 -2.585 1.083; H -0.417 -1.540 -3.192; H -1.285 -2.988 -2.676; H -2.072 -1.829 -3.746; H -2.016 -0.099 -1.965; H -2.944 -1.491 -1.464; H -0.351 -2.662 0.851; H -1.227 -3.361 -0.489; H -3.386 -2.446 0.494; H -2.552 -3.554 1.582; H -2.450 -1.808 1.850"}}, {"species": "AlCl2", "name": "aluminium dichloride", "formula": "AlCl2", "spin": "doublet", "⟨S²⟩_in_ωB97M-V": 0.751, "starts_relaxed": {"by the learned potential": 8, "by DFT, until clearly higher": 3}, "in_PBE0-D3(BJ)": {"bonds_to_the_centre": [{"ligand": "Cl", "count": 2, "distances_Å": {"Al–Cl": 2.101}, "bond_order": 1.0, "relaxed_force_constant_N_per_m": 241, "ligand's_intrinsic_charge_e": -0.36}], "angles_degrees": {"Cl–Al–Cl": [119]}, "centre's_charge_e": {"intrinsic": 0.72, "Bader": 1.63}, "centre's_intrinsic_spin_population": 0.83, "dipole_moment_D": 1.49, "highest_filled_level_eV": -6.72, "orbital_gap_eV": 3.38, "zero_point_energy_kJ_per_mol": 7.0, "entropy_at_298_K_J_per_mol_K": 290, "strongest_harmonic_infrared_bands_[cm⁻¹,km/mol]": [[144, 7], [456, 46], [571, 169]], "atoms_Å": "Al 0.000 0.000 0.000; Cl 0.997 0.455 -1.792; Cl 0.917 -1.303 1.369"}}, {"species": "NEt2", "name": "diethylaminyl radical", "formula": "C4H10N", "smiles": "CC[N]CC", "spin": "doublet", "⟨S²⟩_in_ωB97M-V": 0.754}], "run_times": ["search over shapes, conformers and spins, with the learned potential OrbMol-v2, 3 runs (3 to 18 atoms): 9 to 91 s each on 4 vCPUs (AMD EPYC, Intel Xeon).", "PBE0-D3(BJ) relaxations and vibrations, in the DFT code (18 atoms): 207 s on 8 vCPUs (AMD EPYC).", "single points in four functionals, with PBE0's charges and bond orders, in the DFT code (18 atoms): 102 s on 8 vCPUs (AMD EPYC).", "PBE0-D3(BJ) relaxations and vibrations, in the DFT code, 2 runs (3 to 15 atoms): 31 to 48 s each on 4 vCPUs (AMD EPYC).", "single points in four functionals, with PBE0's charges and bond orders, in the DFT code, 2 runs (3 to 15 atoms): 10 to 64 s each on 4 vCPUs (AMD EPYC).", "CCSD(T) in a triple-zeta basis, and MP2 in a quadruple-zeta one, in the DFT code, 2 runs (15 to 18 atoms): 129 to 326 s each on 16 vCPUs (AMD EPYC).", "CCSD(T) in a triple-zeta basis, and MP2 in a quadruple-zeta one, in the DFT code (3 atoms): 8 s on 4 vCPUs (AMD EPYC).", "PBE0-D3(BJ) single points of the two unrelaxed fragments, in the DFT code (3 atoms): 9 s on 4 vCPUs (AMD EPYC)."]}